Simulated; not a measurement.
{"formula": "Mn2CrTaO6", "space_group": "R3", "property": "piezoelectric response", "method": {"name": "r²SCAN+U (U = 1.7 eV on Mn and 1 eV on Cr), from the Berry phases and stresses of strained cells, the Born charges and the vibrations at Γ, at 0 K, with those charges from Berry phases, and with the electronic permittivity in HSE06, in its magnetic order", "program": "dft", "known_error": "In our tests of r²SCAN on three crystals like wurtzite, d₃₃ was 2 to 20% from the measured one, and a soft crystal's coefficients, or those whose electrons' and atoms' parts largely cancel, can be much further off; none of those tests was on a magnet."}, "notes": ["Perturbation theory here doesn't take r²SCAN with spin, so the electronic permittivity, on which k² and g rest in part, is HSE06's. In our tests HSE06's electronic permittivity was 5% below the measured one in MnO, and 7 to 25% below PBEsol+U's in four oxides.", "The coefficients are the independent ones of one domain, in Voigt's notation, with x along a and y in the plane of a and b. e is for a held strain, and d for a free crystal. Both change sign in the inverted crystal.", "The values leave out spin–orbit coupling.", "The remaining notes are on the crystal's structure and ground state.", "In our tests on oxides, the gap in r²SCAN with a U missed measured ones by 0.5 eV on average, and was about as often too wide as too narrow.", "r²SCAN+U can choose the wrong magnetic order, or give one to a crystal that really has none."], "values": {"largest_longitudinal_e_C_per_m2": 1.75, "largest_longitudinal_d_pC_per_N": 10.0, "largest_shear_d_pC_per_N": 9.9, "size_of_hydrostatic_d_pC_per_N": 3.7, "largest_longitudinal_g_mV_m_per_N": 39.2, "largest_thickness_coupling_k2_percent": 4.7, "largest_shear_thickness_coupling_k2_percent": 3.6, "largest_clamped_film_e31f_C_per_m2": 1.1, "largest_harvesting_figure_GPa": 4.9, "e_C_per_m2": {"e11": -0.02, "e14": -0.01, "e15": 0.12, "e22": 0.04, "e31": -0.16, "e33": 1.75}, "d_pC_per_N": {"d11": -0.1, "d14": -0.1, "d15": 1.1, "d22": 0.1, "d31": -3.1, "d33": 10.0}, "elastic_constants_GPa": {"C11": 343, "C12": 156, "C13": 140, "C33": 263, "C44": 102, "C14": -13.0, "C15": -4.4}}, "structure": {"cell": {"a": 5.252, "c": 13.742}, "sites": [["Mn", "3a", 0, 0, 0], ["Mn", "3a", 0, 0, 0.493], ["Cr", "3a", 0, 0, 0.7157], ["Ta", "3a", 0, 0, 0.2176], ["O", "9b", 0.0571, 0.3426, 0.2915], ["O", "9b", 0.0588, 0.7135, 0.7915]], "relaxed_in": "r²SCAN+U (U = 1.7 eV on Mn and 1 eV on Cr)", "starting_structure": "a calculated one from the Alexandria database"}, "ground_state": {"method": "r²SCAN+U", "program": "dft", "energy_above_hull_meV_per_atom": 44, "magnetic_order": "antiferromagnetic"}, "notes_on_the_results": {"notes": ["The longitudinal e is largest in size along c, at +1.75 C/m². Of that, +0.11 comes from the electrons with the atoms held, and +1.64 from the atoms' shifts, to which the vibration at 167 cm⁻¹ (74% Mn and 18% O, by kinetic energy) gives +1.60.", "A plate's most nearly longitudinal thickness vibration has a coupling k² of up to 4.7%, with the plate's normal along c. Along it, the static permittivity with the cell held is 26.6, and the stiffness against stretching is 263 GPa. A shear thickness vibration's k² is up to 3.6%, with the normal along (x, y, z) = (0.06, 0.58, 0.81). Its motion is along (x, y, z) = (0.07, 0.73, −0.68), with an e of 0.82 C/m² in size and a stiffness at zero field of 83.4 GPa. The static permittivity along that normal is 24.2.", "In a film that its substrate holds in the plane, the transverse coefficient e₃₁,f, which is the charge on its faces for a stretch in the plane, is up to 1.10 C/m² in size, with the film's normal along (x, y, z) = (−0.05, 0.00, 1.00). With that normal, e₃₁,f is −1.10 C/m² for a stretch along (x, y, z) = (−0.47, 0.88, −0.02), against −1.08 for one across that. Of the −1.10, −0.14 comes from the electrons with the atoms held, and −0.96 from the atoms' shifts, to which the vibration at 167 cm⁻¹ (74% Mn and 18% O, by kinetic energy) gives −1.23. The harvesting figure e₃₁,f²/ε is up to 4.9 GPa, with the normal along (x, y, z) = (0.00, 0.07, 1.00), where the film's relative permittivity is 27.9.", "In size, the largest longitudinal d is 10.0 pC/N, along c. The largest voltage coefficient g of a plate with electrodes on its faces, which is d over the free crystal's permittivity, both along its normal, is 39.2 mV m/N, along c. The largest shear coefficient of any cut is 9.9 pC/N in size, with the field along (x, y, z) = (0.00, −0.59, 0.81), and the shear in a plane that contains the field. The hydrostatic coefficient, which is the polarisation that an equal pressure on all sides gives, is 3.7 pC/N in size. For a field along the polar axis, in whichever sense gives the larger result, the least of the three principal strain coefficients is −3.1 pC/N.", "For comparison, the crystal was relaxed again and calculated wholly in PBEsol, with a U of 2.8 eV on Cr and 3.9 eV on Mn. Its volume there is 0.4% smaller. Its gap on the k-mesh is then 2.64 eV. That gives a largest longitudinal e of 1.71 C/m² and d of 10.7 pC/N. That relaxation, and any run in PBEsol with phonons or Berry phases, count in this record's times, but not in its values."]}, "run_times": {"this_property": ["r²SCAN+U finite-difference Γ-point phonons with their ground state (20 atoms, 75 k-points, spin-polarised): 9.3 min on 16 vCPUs (Intel Xeon).", "r²SCAN+U single point with Berry-phase polarisation, 26 runs (20 atoms, spin-polarised): from 21 s to 3.1 min (both of those: 6×6×6 k-mesh) on 16 vCPUs, summing to 30 min.", "HSE06 single point (20 atoms, 25 k-points, spin-polarised): 16 s on 16 vCPUs (AMD EPYC).", "HSE06 DFPT permittivity and Born charges with their ground state (20 atoms, 25 k-points, further k-points of its own for the field's response, spin-polarised): 4.7 min on 32 vCPUs (Intel Xeon).", "PBEsol+U single point (20 atoms, 49 k-points, spin-polarised): 15 s on 4 vCPUs (AMD EPYC).", "PBEsol+U single point (20 atoms, 196 k-points, spin-polarised): 10 s on 16 vCPUs (AMD EPYC).", "PBEsol+U relaxation (20 atoms, 49 k-points, spin-polarised, 6 steps): 14 s on 16 vCPUs (AMD EPYC).", "PBEsol+U single point with band energies, 4 runs (20 atoms, 196 k-points, spin-polarised): from 10 s (bands at 15 k-points) to 20 s (bands at 30 k-points) on 16 vCPUs, summing to 60 s.", "PBEsol+U DFPT Γ-point phonons, permittivity and Born charges with their ground state (20 atoms, 75 k-points, further k-points of its own for the field's response, spin-polarised): 50 s on 16 vCPUs (AMD EPYC).", "PBEsol+U single point with Berry-phase polarisation (20 atoms, 5×5×5 k-mesh, spin-polarised): 27 s on 4 vCPUs (Intel Xeon).", "PBEsol+U single point with Berry-phase polarisation, 4 runs (20 atoms, 5×5×5 k-mesh, spin-polarised): 9 to 35 s each on 16 vCPUs, summing to 92 s.", "Together these used 14 vCPU-hours."]}}